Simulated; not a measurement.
{"subject": "A step of wet etching: the Ga–O bond of Ga(OH)₂(H₂O)–OGa(OH)₂(H₂O), attacked in water by HF with H₃O⁺, with 3 further water molecules", "context": "The cluster is a free molecule that stands for one site of Ga₂O₃, with no lattice to hold it. A metal starts with at most four neighbours here, fewer than it has in many solids, and so may react far more easily than its film. Its levels include its uptake of water, which is taken to be fast, so they aren't like for like with a nonmetal's. It can take up only the case's own few waters, which it shares with any second metal, so it may still have too few. The etchant is met in acidified HF. Clusters and etchants are crossed systematically, so this needn't be a workable etch, and one step's rate isn't a film's etch rate.", "cluster_smiles": "[OH][Ga]([OH])(<-[OH2])[O:2][Ga:1]([OH])([OH])<-[OH2]", "etchant_smiles": "[FH:3].[OH3+]", "numbered_atoms": "1 is the centre, 2 leaves it, and 3 or an atom like it attacks. Protons on N, O, S and halogens are free to move, so the names are of the starting forms.", "total_charge": 1, "method": {"search": "A learned potential (OrbMol-v2), with a correction for the solvent that we fitted to DFT, searched at random for the complexes, intermediates and saddles, with protons passing directly or by way of the other molecules. It kept only paths on which the named etchant breaks the named bond, though a water may bind the centre too, and which leave the cluster's other bonds whole. So an attack by another of the molecules, on another bond or on a capping group may be faster. It also left out structures with a further bridge to a metal, which can be much lower. Most of that search ran on a quicker network that we taught to copy the potential, which then refined the lowest. A second search tried more of the waters on each metal, and other ways of sharing them and their protons, at the minima and saddles of the likelier paths, and a third did so again at those that then seemed to decide the barrier. DFT converged those that seemed clearly lower, and ωB97M-V chose among them. B3LYP-D4 binds each of a metal's ligands about 10 kJ/mol more weakly than ωB97M-V. That, and its liking for H₃O⁺, were then allowed for in choosing those forms, the paths and the side wells. All structures are closed shells, so no path by way of radicals, or of the solid's own electrons and holes, was searched.", "structures_and_vibrations": "B3LYP-D4 in PySCF, in a C-PCM continuum of water with SMD's radii (but at least 2 Å for metals), then converged the lowest candidates, followed each saddle downhill to both its ends by relaxations in short steps, and gave the vibrations, by differences of its forces. Its basis is def2-SVP on H to F, and def2-TZVP on heavier atoms without the main groups' f functions, with diffuse functions on N, chalcogens and halogens. Every structure, vibration and energy here is from DFT or beyond. ", "energies": "Final energies are single points by PySCF, in the def2-TZVPD basis with density fitting, in SMD's continuum of water at 25 °C, with SMD18's radii for Br and I and at least 2 Å for each metal. Elements past Kr have def2's scalar-relativistic core potentials, and there is no other relativity, no spin–orbit coupling and no counterpoise correction. The second continuum is C-PCM, with 1.2 times the van der Waals radii (1.32 Å for H, and at least 2.4 Å for metals) and no surface tensions. The values in a vacuum are on the same structures. There most ions with two or more negative charges don't bind their last electrons, which only the basis holds in. CCSD(T) is a composite estimate of its basis limit in a vacuum, with ωB97M-V's solvation energy added: Hartree–Fock in quadruple zeta, MP2's correlation extrapolated from triple and quadruple zeta (both by PySCF), and Psi4's DLPNO-CCSD(T) less its local MP2 in triple zeta, with its normal cut-offs, but for a tight one on pairs and looser ones on triples. The bases are jun-cc-pV(n+d)Z for H, B to F and Al to Cl, cc-pwCVnZ for the d block, and aug-cc-pwCVnZ less its highest diffuse shell for the heavier p block, with core potentials from Cu on. The d block's outer cores and the heavier p block's d shells are correlated, and other cores are frozen. On 14 small reactions of ours, the local approximation was 0.014 eV (0.6% of their mean size) from canonical CCSD(T) on average, and at most 0.04 eV (3%), and bound every complex a little too weakly.", "charges_and_bond_orders": "Charges, Wiberg's bond orders (both in intrinsic atomic orbitals) and frontier levels are ωB97M-V's in SMD. Atoms are numbered by their lines in that point's own structure, and angles are in degrees.", "free_energies": "A free energy adds to each method's energy the zero-point and thermal terms of a rigid rotor and harmonic oscillator, with Grimme's free-rotor entropy for soft modes, at 1 mol/L. Each state is the lowest arrangement that was found for it, with no symmetry number or entropy of conformers, so values are for one bond. Changes of conformer and of hydrogen bonds, the moves of protons away from an intermediate's centre or within the reactants' and products' complexes, and a metal's uptake of water are all taken to be fast.", "barriers_and_rates": "The barrier is the largest rise in free energy along the path, from the separate reactants, their complex, or any intermediate that is reached before that rise's top. B3LYP-D4, with estimated thermal terms, judges which minima off the path are so reached. But where such a minimum seemed deep enough to raise the barrier, and its way in lay within about 30 kJ/mol of that top, ωB97M-V at 25 °C settles it for all methods. Every method's barrier is along the path that is lowest by ωB97M-V, which needn't be its own lowest. Rates are Eyring's, with no tunnelling or recrossing. The continuum is that of pure water at 25 °C at every temperature, which is a rough stand-in for a hot or concentrated bath, and its own entropy is counted in the energy. Bringing molecules together costs a gas's entropy here, so a barrier from the separate reactants probably grows too fast with temperature, by roughly 15 kJ/mol in 100 K, and these rates give no reliable activation energy."}, "known_errors": "These calculations missed their check against measurements, in every method. On 31 measured rates of molecules in water, ωB97M-V's barriers are 13 kJ/mol (17%) off on average, which is over a hundredfold in rate. It orders 49 of 53 clearly different pairs of molecules' rates rightly, but its differences are about as far off as the measured ones are large. Against 19 etch rates of Si, Ge and their compounds, each taken as one site's barrier, it's 27 kJ/mol (30%) off, and orders only 16 of 21 clear pairs rightly, so it doesn't predict selectivities. Its 22 activation energies are 30 kJ/mol (51%) too low on average. No molecule tested an oxidation, fluoride's attack on Si, or any bond of Si or Ge but Si–O, and nothing tested HfO₂, ZrO₂, a low-k film or any III–V compound but AlN. For metals, ωB97M-V's barriers are 15 kJ/mol (29%) too low on average for eight exchanges on dissolved Al and Ga. Against nine etch rates of metals' oxides they are 44 (54%) too low, and order only 8 of 14 clear pairs rightly. In our own tests, three new searches in place of the one, with an earlier and less thorough way of following them up, moved 102 barriers by 4 kJ/mol (6%) on average, 13 of them by over 10, and by at most 26. Converging and vibrating the structures again in a triple-zeta basis on every atom moved 21 smaller cases' barriers by 1.2 kJ/mol (1.4%) on average, and by at most 4. The forces leave out the grid's response. Adding it, on a finer grid, moved 34 structures' free energies by 0.3 kJ/mol on average (0.4% of a typical barrier), and by at most 3.", "separate_reactants": {"about": "The zero of every level is the cluster alone at 1 mol/L, and the etchant together with its waters at 1 mol/L, each in the continuum. That leaves out the coming together of HF and H₃O⁺ from a dilute bath, whose free energy is +21 kJ/mol by ωB97M-V at 1 mol/L, from three waters round each. The cluster's form has OH(Ga) and OH(Ga)(Ga) in place of the named form's O(Ga)(Ga) and OH₂(Ga), since none was found that is clearly lower by ωB97M-V. Its metal has taken up no more water there, so the other levels include any that it then binds.", "cluster": {"centre": "Ga6", "centre's_charge": 1.41, "centre's_neighbours": [{"atoms": "Ga6–O5", "group": "OH(Ga), which leaves", "length_ang": 1.939, "bond_order": 0.45, "charge": -0.82, "hydrogen_bonds_accepted": 0}, {"atoms": "Ga6–O7", "group": "OH", "length_ang": 1.832, "bond_order": 0.71, "charge": -0.93, "hydrogen_bonds_accepted": 0, "angle_from_the_leaving_atom": 109}, {"atoms": "Ga6–O8", "group": "OH", "length_ang": 1.834, "bond_order": 0.71, "charge": -0.94, "hydrogen_bonds_accepted": 0, "angle_from_the_leaving_atom": 111}, {"atoms": "Ga6–O9", "group": "OH", "length_ang": 1.877, "bond_order": 0.58, "charge": -0.85, "hydrogen_bonds_accepted": 1, "angle_from_the_leaving_atom": 97}], "highest_filled_eV": -10.924, "lowest_empty_eV": 0.273}, "etchant_with_its_waters": {"molecules": "HF + H₃O⁺ + 3 H₂O", "highest_filled_eV": -12.274, "imaginary_modes_counted_as_real_per_cm": ["30i"]}}, "mechanism": "binding first: the metal takes a new group, beside its waters or in place of one, and the bond breaks afterwards", "lowest_path_found": [{"point": "the reactants' complex", "molecules": "Ga₂H₁₄O₉²⁺ + F⁻ + 2 H₂O", "free_energy_at_25_C_kJ_per_mol": {"ωB97M-V": -57.0, "PBE0-D3(BJ)": -42.9, "r²SCAN-D4": -60.1, "LC-ωPBE-D3(BJ)": -45.0, "ωB97M-V in C-PCM": -63.7}, "energy_without_thermal_terms_by_ωB97M-V_kJ_per_mol": -158.2, "centre": "Ga6", "centre's_charge": 1.35, "centre's_neighbours": [{"atoms": "Ga6–O5", "group": "OH(Ga), which leaves", "length_ang": 1.963, "bond_order": 0.45, "charge": -0.81, "hydrogen_bonds_accepted": 0}, {"atoms": "Ga6–O7", "group": "OH₂", "length_ang": 2.013, "bond_order": 0.4, "charge": -0.69, "hydrogen_bonds_accepted": 0, "angle_from_the_leaving_atom": 90}, {"atoms": "Ga6–O8", "group": "OH₂", "length_ang": 1.994, "bond_order": 0.42, "charge": -0.71, "hydrogen_bonds_accepted": 0, "angle_from_the_leaving_atom": 89}, {"atoms": "Ga6–O9", "group": "OH₂", "length_ang": 2.042, "bond_order": 0.38, "charge": -0.69, "hydrogen_bonds_accepted": 0, "angle_from_the_leaving_atom": 94}, {"atoms": "Ga6–O13", "group": "OH₂", "length_ang": 2.007, "bond_order": 0.4, "charge": -0.69, "hydrogen_bonds_accepted": 0, "angle_from_the_leaving_atom": 92}, {"atoms": "Ga6–O14", "group": "OH₂", "length_ang": 2.004, "bond_order": 0.41, "charge": -0.7, "hydrogen_bonds_accepted": 0, "angle_from_the_leaving_atom": 177}]}, {"point": "saddle 1", "what": "Between the two ends of its descents, Ga6–F10 forms.", "unstable_mode_per_cm": "99i", "that_mode_mostly_changes": ["Ga6–F10"], "free_energy_at_25_C_kJ_per_mol": {"ωB97M-V": -39.6, "PBE0-D3(BJ)": -20.4, "r²SCAN-D4": -41.7, "LC-ωPBE-D3(BJ)": -25.1, "ωB97M-V in C-PCM": -46.7}, "energy_without_thermal_terms_by_ωB97M-V_kJ_per_mol": -132.6, "centre": "Ga6", "centre's_charge": 1.35, "centre's_neighbours": [{"atoms": "Ga6–O5", "group": "OH(Ga), which leaves", "length_ang": 1.93, "bond_order": 0.46, "charge": -0.81, "hydrogen_bonds_accepted": 0}, {"atoms": "Ga6–O7", "group": "OH", "length_ang": 1.879, "bond_order": 0.6, "charge": -0.9, "hydrogen_bonds_accepted": 1, "angle_from_the_leaving_atom": 95}, {"atoms": "Ga6–O8", "group": "OH", "length_ang": 1.877, "bond_order": 0.57, "charge": -0.87, "hydrogen_bonds_accepted": 1, "angle_from_the_leaving_atom": 106}, {"atoms": "Ga6–O9", "group": "OH", "length_ang": 1.838, "bond_order": 0.71, "charge": -0.94, "hydrogen_bonds_accepted": 0, "angle_from_the_leaving_atom": 117}, {"atoms": "Ga6–F10", "group": "F", "length_ang": 2.541, "bond_order": 0.15, "charge": -0.66, "hydrogen_bonds_accepted": 1, "angle_from_the_leaving_atom": 79}]}, {"point": "intermediate 1", "what": "an intermediate with the bond whole, and a new group other than water on the metal", "molecules": "Ga₂H₁₂O₈F⁺ + 3 H₂O", "free_energy_at_25_C_kJ_per_mol": {"ωB97M-V": -88.4, "PBE0-D3(BJ)": -73.3, "r²SCAN-D4": -87.7, "LC-ωPBE-D3(BJ)": -75.6, "ωB97M-V in C-PCM": -109.7}, "energy_without_thermal_terms_by_ωB97M-V_kJ_per_mol": -182.9, "centre": "Ga6", "centre's_charge": 1.37, "centre's_neighbours": [{"atoms": "Ga6–O5", "group": "OH(Ga), which leaves", "length_ang": 1.958, "bond_order": 0.43, "charge": -0.82, "hydrogen_bonds_accepted": 0}, {"atoms": "Ga6–O7", "group": "OH₂", "length_ang": 2.026, "bond_order": 0.39, "charge": -0.7, "hydrogen_bonds_accepted": 0, "angle_from_the_leaving_atom": 93}, {"atoms": "Ga6–O8", "group": "OH₂", "length_ang": 2.034, "bond_order": 0.37, "charge": -0.69, "hydrogen_bonds_accepted": 0, "angle_from_the_leaving_atom": 90}, {"atoms": "Ga6–O9", "group": "OH₂", "length_ang": 2.032, "bond_order": 0.38, "charge": -0.7, "hydrogen_bonds_accepted": 0, "angle_from_the_leaving_atom": 87}, {"atoms": "Ga6–F10", "group": "F", "length_ang": 1.854, "bond_order": 0.53, "charge": -0.66, "hydrogen_bonds_accepted": 0, "angle_from_the_leaving_atom": 175}, {"atoms": "Ga6–O13", "group": "OH₂", "length_ang": 2.026, "bond_order": 0.38, "charge": -0.7, "hydrogen_bonds_accepted": 0, "angle_from_the_leaving_atom": 86}]}, {"point": "saddle 2", "what": "Between the two ends of its descents, Ga6–O5 breaks and H26 moves from O7 to O4.", "unstable_mode_per_cm": "69i", "that_mode_mostly_changes": ["O5–Ga6"], "free_energy_at_25_C_kJ_per_mol": {"ωB97M-V": -37.3, "PBE0-D3(BJ)": -27.1, "r²SCAN-D4": -39.2, "LC-ωPBE-D3(BJ)": -26.2, "ωB97M-V in C-PCM": -48.9}, "energy_without_thermal_terms_by_ωB97M-V_kJ_per_mol": -130.5, "centre": "Ga6", "centre's_charge": 1.38, "centre's_neighbours": [{"atoms": "Ga6–O5", "group": "OH(Ga), which leaves", "length_ang": 2.977, "bond_order": 0.08, "charge": -0.85, "hydrogen_bonds_accepted": 1}, {"atoms": "Ga6–O7", "group": "OH", "length_ang": 1.882, "bond_order": 0.58, "charge": -0.83, "hydrogen_bonds_accepted": 1, "angle_from_the_leaving_atom": 78}, {"atoms": "Ga6–O8", "group": "OH₂", "length_ang": 1.955, "bond_order": 0.45, "charge": -0.7, "hydrogen_bonds_accepted": 0, "angle_from_the_leaving_atom": 75}, {"atoms": "Ga6–O9", "group": "OH₂", "length_ang": 2.038, "bond_order": 0.38, "charge": -0.69, "hydrogen_bonds_accepted": 0, "angle_from_the_leaving_atom": 89}, {"atoms": "Ga6–F10", "group": "F", "length_ang": 1.831, "bond_order": 0.56, "charge": -0.65, "hydrogen_bonds_accepted": 0, "angle_from_the_leaving_atom": 173}, {"atoms": "Ga6–O13", "group": "OH₂", "length_ang": 2.019, "bond_order": 0.41, "charge": -0.71, "hydrogen_bonds_accepted": 0, "angle_from_the_leaving_atom": 80}], "other_changing_bonds": [{"atoms": "O4–H26", "length_ang": 1.067, "bond_order": 0.58}, {"atoms": "O7–H26", "length_ang": 1.415, "bond_order": 0.25}]}, {"point": "the products' complex", "molecules": "GaH₁₀O₅F²⁺ + GaH₄O₄⁻ + 2 H₂O", "free_energy_at_25_C_kJ_per_mol": {"ωB97M-V": -71.3, "PBE0-D3(BJ)": -54.4, "r²SCAN-D4": -69.7, "LC-ωPBE-D3(BJ)": -57.9, "ωB97M-V in C-PCM": -88.0}, "energy_without_thermal_terms_by_ωB97M-V_kJ_per_mol": -156.9, "centre": "Ga6", "centre's_charge": 1.37, "centre's_neighbours": [{"atoms": "Ga6–O5", "group": "OH(Ga), which leaves", "length_ang": 3.926, "bond_order": 0, "charge": -0.87, "hydrogen_bonds_accepted": 1}, {"atoms": "Ga6–O7", "group": "OH₂", "length_ang": 1.998, "bond_order": 0.41, "charge": -0.71, "hydrogen_bonds_accepted": 0}, {"atoms": "Ga6–O8", "group": "OH₂", "length_ang": 1.995, "bond_order": 0.42, "charge": -0.71, "hydrogen_bonds_accepted": 0}, {"atoms": "Ga6–O9", "group": "OH₂", "length_ang": 1.986, "bond_order": 0.42, "charge": -0.72, "hydrogen_bonds_accepted": 0}, {"atoms": "Ga6–F10", "group": "F", "length_ang": 1.855, "bond_order": 0.52, "charge": -0.66, "hydrogen_bonds_accepted": 0}, {"atoms": "Ga6–O13", "group": "OH₂", "length_ang": 2.064, "bond_order": 0.36, "charge": -0.69, "hydrogen_bonds_accepted": 0}, {"atoms": "Ga6–O14", "group": "OH₂", "length_ang": 2.059, "bond_order": 0.36, "charge": -0.69, "hydrogen_bonds_accepted": 0}]}], "barrier": {"at_25_C_kJ_per_mol": {"ωB97M-V": 51.1, "PBE0-D3(BJ)": 46.2, "r²SCAN-D4": 48.5, "LC-ωPBE-D3(BJ)": 49.4, "ωB97M-V in C-PCM": 60.8}, "range_over_the_methods_kJ_per_mol": 14.6, "that_range_as_percent_of_ωB97M-V's_barrier": 29, "by_ωB97M-V_it_runs": "from intermediate 1 to saddle 2", "its_parts_by_ωB97M-V_kJ_per_mol": {"energy_in_a_vacuum": 83.1, "the_continuum": -30.7, "zero_point_energy": -2.1, "thermal_enthalpy": -1.9, "minus_T_times_entropy": 2.7}, "the_same_rise_by_the_structures'_B3LYP-D4_kJ_per_mol": 43.7}, "rates": [{"celsius": 25, "barrier_by_ωB97M-V_kJ_per_mol": 51.1, "log10_of_the_rate_per_second_with_1_mol_per_L_of_etchant_with_its_parts_together": {"ωB97M-V": 3.8, "PBE0-D3(BJ)": 4.7, "r²SCAN-D4": 4.3, "LC-ωPBE-D3(BJ)": 4.1, "ωB97M-V in C-PCM": 2.1}}, {"celsius": 80, "barrier_by_ωB97M-V_kJ_per_mol": 51.8, "log10_of_the_rate_per_second_with_1_mol_per_L_of_etchant_with_its_parts_together": {"ωB97M-V": 5.2, "PBE0-D3(BJ)": 5.9, "r²SCAN-D4": 5.6, "LC-ωPBE-D3(BJ)": 5.5, "ωB97M-V in C-PCM": 3.8}}], "net_reaction": {"about": "That bond's reaction with the neutral reagent, between separate molecules in the continuum with no explicit water, each at 1 mol/L but for water, which is pure. The form of [OH][Ga]([OH])(<-[OH2])[O][Ga]([OH])([OH])<-[OH2] that is used has OH(Ga) and OH(Ga)(Ga) in place of the named form's O(Ga)(Ga) and OH₂(Ga), since none was found that is clearly lower by ωB97M-V. Against eight measured equilibria, ωB97M-V's net reactions are 28 kJ/mol (109%) too favourable for the four in which HF replaces a borate's OH, and 6 (47%) off on average for the rest. Against the NBS tables (Wagman et al., J. Phys. Chem. Ref. Data 11, Suppl. 2, 1982), ωB97M-V in SMD hydrates a lone HF 14 kJ/mol (43%) too weakly, and a water 4 kJ/mol (16%) too strongly, which by itself makes the side with HF too high.", "smiles": "F + [OH][Ga]([OH])(<-[OH2])[O][Ga]([OH])([OH])<-[OH2] >> [OH][Ga]([OH])(<-[OH2])[F] + [OH][Ga]([OH])([OH])<-[OH2]", "free_energy_at_25_C_kJ_per_mol": {"ωB97M-V": -4.4, "PBE0-D3(BJ)": 2.7, "r²SCAN-D4": 0.9, "LC-ωPBE-D3(BJ)": -1.1, "CCSD(T)": -4.4, "ωB97M-V in C-PCM": 6.8}, "energy_without_thermal_terms_by_ωB97M-V_kJ_per_mol": 10.5}, "other_saddles_or_held_points": {"about": "These are the structures' own B3LYP-D4 energies, with no thermal terms, above the reactants' complex. None is on the paths above.", "list": [{"between": ["the products' complex", "an intermediate with the bond whole, and a new group other than water on the metal"], "is_a_saddle": true, "energy_kJ_per_mol": 41.3, "changing_bonds_ang": ["O–Ga 3.03"]}, {"between": ["intermediate 1", "an intermediate with the bond whole, and a new group other than water on the metal"], "is_a_saddle": true, "energy_kJ_per_mol": 46.5, "changing_bonds_ang": ["O–Ga 2.21", "O–H 1.21", "O–H 1.55", "O–H 1.21", "O–H 1.03"]}]}, "starts_in_the_search": 10339, "series": ["M(OH)₂(H₂O)–OM(OH)₂(H₂O), in which what changes is the element M", "Ga(OH)₂(H₂O) bound to a metal through O, in which what changes is the group that leaves", "Ga(OH)₂(H₂O)–OGa(OH)₂(H₂O) with each etchant"], "structures_ang": {"the separate cluster": ["O 1.829 2.489 -0.461", "Ga 1.471 0.730 -0.141", "O 2.714 -0.422 0.533", "O 0.746 0.030 -1.801", "O -0.100 0.501 0.913", "Ga -1.628 -0.670 0.683", "O -3.132 0.210 1.251", "O -1.444 -2.190 1.691", "O -1.469 -0.899 -1.173", "H 2.620 2.787 0.013", "H 3.601 -0.238 0.189", "H -0.212 -0.399 -1.641", "H 0.670 0.684 -2.516", "H -3.333 0.975 0.692", "H -0.655 -2.691 1.438", "H -0.054 0.915 1.790", "H -1.624 -1.813 -1.457"], "the reactants' complex": ["O -3.793 1.928 -1.205", "Ga -2.664 0.521 -0.942", "O -2.937 -0.375 0.674", "O -2.378 -0.735 -2.289", "O -0.837 1.019 -0.623", "Ga 0.584 -0.294 -0.291", "O 0.155 -1.184 -2.044", "O 0.883 0.552 1.490", "O -0.676 -1.654 0.564", "F 3.074 -0.639 2.086", "O 4.010 1.162 0.417", "O -1.423 0.553 2.787", "O 1.965 0.877 -1.158", "O 2.094 -1.573 0.026", "H -3.735 2.270 -2.110", "H -3.802 -0.798 0.780", "H -2.695 -0.448 -3.158", "H 1.669 0.146 1.957", "H 3.784 0.487 1.113", "H 0.064 0.538 2.073", "H -0.730 -2.500 0.091", "H -1.624 -1.319 0.673", "H -1.687 1.442 3.070", "H 0.672 -0.839 -2.791", "H 4.848 0.868 0.029", "H -0.834 -1.055 -2.277", "H -0.747 1.792 -0.043", "H -2.071 0.297 2.086", "H 1.626 1.754 -1.402", "H 2.797 1.025 -0.588", "H 2.578 -1.315 0.901", "H 1.828 -2.504 0.103"], "saddle 1": ["O -0.310 3.058 3.128", "Ga 0.151 0.661 0.359", "O -1.792 0.936 0.347", "O 0.228 0.972 -1.622", "O -0.175 -1.267 0.270", "Ga -0.846 -2.230 -1.262", "O 0.786 -3.060 -1.682", "O -1.079 -0.958 -2.623", "O -2.055 -3.575 -0.937", "F -2.919 -0.947 -0.546", "O 2.142 0.395 0.332", "O 2.787 -1.348 -1.449", "O 0.483 2.657 0.597", "O 0.229 0.535 2.393", "H -1.222 3.327 3.324", "H -2.356 0.077 -0.073", "H 0.094 3.208 -0.103", "H -0.285 0.227 -2.130", "H 0.760 -3.559 -2.511", "H -1.999 -0.651 -2.574", "H 0.249 3.529 3.767", "H 3.588 -1.854 -1.249", "H 2.516 0.154 1.195", "H 2.437 -0.322 -0.338", "H -2.072 1.739 -0.118", "H 0.560 -1.761 0.668", "H -2.886 -3.146 -0.679", "H 2.052 -2.028 -1.562", "H 1.120 1.016 -2.005", "H 0.170 3.021 1.467", "H -0.328 -0.177 2.751", "H -0.027 1.372 2.864"], "intermediate 1": ["O -2.635 1.030 1.243", "Ga -1.828 0.688 -0.386", "O -1.896 1.941 -1.739", "O -2.286 -1.023 -0.955", "O 0.053 0.567 -0.107", "Ga 1.328 -0.908 -0.283", "O 0.018 -2.066 -1.306", "O 0.578 -1.759 1.405", "O 1.968 -0.020 -1.996", "F 2.653 -2.195 -0.442", "O 0.082 1.127 -3.417", "O -0.886 -0.136 2.891", "O 2.590 0.219 0.832", "O 1.481 1.244 2.960", "H -2.732 1.979 1.418", "H -2.780 2.050 -2.121", "H -0.026 -1.183 1.966", "H -2.828 -1.502 -0.309", "H -0.950 -1.739 -1.213", "H 0.113 -2.598 1.257", "H 1.235 0.403 -2.553", "H 2.473 -0.605 -2.583", "H 0.489 1.432 -0.114", "H -0.678 1.442 -2.856", "H -0.310 0.501 -4.046", "H 0.210 -2.115 -2.257", "H -1.604 0.319 2.363", "H 1.320 2.195 2.869", "H 3.380 -0.269 1.112", "H -1.301 -0.479 3.697", "H 0.585 0.827 3.005", "H 2.183 0.632 1.665"], "saddle 2": ["O -2.662 3.076 0.825", "Ga -1.862 1.483 0.443", "O -2.326 0.854 -1.248", "O -2.378 0.115 1.723", "O -0.047 1.189 0.600", "Ga 0.307 -1.682 -0.105", "O -0.796 -1.769 1.418", "O 1.142 -0.686 -1.565", "O -1.379 -1.576 -1.246", "F 0.718 -3.396 -0.599", "O 3.669 -0.212 -0.745", "O -0.156 1.180 -2.812", "O 1.958 -1.400 1.023", "O 1.257 0.421 2.770", "H -2.404 3.411 1.697", "H -3.239 1.026 -1.522", "H 0.633 0.043 -2.059", "H -3.302 -0.183 1.681", "H -0.292 -1.873 2.239", "H 2.067 -0.375 -1.396", "H -2.063 -2.179 -0.912", "H -1.817 -0.663 -1.296", "H -1.037 1.150 -2.357", "H 4.394 -0.668 -1.204", "H 4.005 0.675 -0.539", "H -1.740 -0.733 1.618", "H -0.329 0.942 -3.736", "H 0.480 1.702 -0.029", "H 1.786 -0.737 1.766", "H 2.725 -1.041 0.516", "H 1.944 1.058 3.020", "H 0.744 0.850 2.029"], "the products' complex": ["O -2.210 3.847 1.384", "Ga -1.229 2.482 0.630", "O -1.486 2.222 -1.207", "O -1.570 0.892 1.559", "O 0.636 2.654 0.679", "Ga 0.851 -0.894 -0.988", "O 1.651 0.934 -0.881", "O -0.898 -0.228 -1.679", "O 0.209 -0.805 0.889", "F 1.567 -1.155 -2.679", "O -2.527 -2.225 -0.716", "O 2.562 -0.716 2.286", "O 2.585 -1.705 -0.216", "O 0.092 -2.808 -1.007", "H -2.097 4.678 0.900", "H -2.386 2.437 -1.495", "H -1.654 -0.779 -1.372", "H -2.480 0.578 1.456", "H 1.744 1.371 -1.741", "H -1.144 0.754 -1.512", "H -0.540 -0.141 1.131", "H 0.926 -0.698 1.555", "H 2.748 -1.272 3.058", "H -2.882 -2.164 0.185", "H -3.220 -2.654 -1.242", "H 1.247 1.627 -0.224", "H 2.992 0.136 2.465", "H 0.999 2.591 1.574", "H 2.792 -1.384 0.700", "H 3.363 -1.509 -0.765", "H 0.253 -3.262 -1.851", "H -0.893 -2.805 -0.875"]}, "run_times": ["search by a learned potential (OrbMol-v2) plus a model of solvation (32 atoms): 754 s on 32 vCPUs (Intel Xeon).", "convergence of saddles, with the descents to their ends, by B3LYP-D4 in C-PCM water, in PySCF, 5 runs (32 atoms): 823 to 1,914 s each on 16 vCPUs (AMD EPYC, Intel Xeon).", "relaxation of the lowest candidates by B3LYP-D4 in C-PCM water, in PySCF, 5 runs (32 atoms): 316 to 1,008 s each on 16 vCPUs (AMD EPYC, Intel Xeon).", "search by a learned potential (OrbMol-v2) plus a model of solvation, 8 runs (15 to 32 atoms): 89 to 2,123 s each on 16 vCPUs (AMD EPYC, Intel Xeon).", "vibrations by B3LYP-D4 in C-PCM water, in PySCF, 5 runs (32 atoms): 1,125 to 1,357 s each on 32 vCPUs (AMD EPYC, Intel Xeon).", "def2-TZVPD single points in PySCF, in four functionals in SMD water, and in ωB97M-V also in C-PCM and a vacuum, 10 runs (32 atoms): 701 to 1,656 s each on 8 vCPUs (AMD EPYC, Intel Xeon).", "relaxation of the lowest candidates by B3LYP-D4 in C-PCM water, in PySCF, 2 runs (17 atoms): 190 to 328 s each on 8 vCPUs (Intel Xeon).", "vibrations by B3LYP-D4 in C-PCM water, in PySCF, 2 runs (17 atoms): 333 to 353 s each on 16 vCPUs (AMD EPYC, Intel Xeon).", "def2-TZVPD single points in PySCF, in four functionals in SMD water, and in ωB97M-V also in C-PCM and a vacuum, 6 runs (2 to 17 atoms): 11 to 477 s each on 4 vCPUs (AMD EPYC).", "relaxation of the lowest candidates by B3LYP-D4 in C-PCM water, in PySCF, 8 runs (2 to 15 atoms): 12 to 165 s each on 4 vCPUs (AMD EPYC, Intel Xeon).", "vibrations by B3LYP-D4 in C-PCM water, in PySCF, 4 runs (2 to 15 atoms): 7 to 311 s each on 4 vCPUs (AMD EPYC).", "search by a learned potential (OrbMol-v2) plus a model of solvation, 3 runs (2 to 10 atoms): 11 to 220 s each on 4 vCPUs (AMD EPYC)."]}